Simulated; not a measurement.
{"formula": "MoIrGa", "space_group": "I4mm", "property": "plasma frequency and Fermi velocity", "method": {"name": "r²SCAN", "program": "The DFT code and BoltzTraP2 26.3.1", "known_error": "In our tests on 28 metals, its plasma frequencies missed the measured ones by 13% in the median and were mostly too high, most of all in the magnets Fe and FeSn, at 1.7 and 2.6 times the measured."}, "notes": ["BoltzTraP2 interpolated the bands from 387 irreducible k-points. The sums over the Fermi surface are at 300 K, without spin–orbit coupling. The plasma frequency is Drude's, unscreened. All electrons are taken to have one mean free path λ, which isn't calculated. Correlations that make electrons heavier are left out."], "values": {"plasma_frequency_eV": 4.17, "rms_fermi_velocity_1e5_m_per_s": 3.73, "resistivity_times_mean_free_path_1e-16_ohm_m2": 12.7, "lowest_plasma_frequency_eV": 3.18, "highest_plasma_frequency_eV": 4.59, "resistivity_times_mean_free_path_along_best_axis_1e-16_ohm_m2": 10.3, "resistivity_times_mean_free_path_along_worst_axis_1e-16_ohm_m2": 23.6}, "structure": {"cell": {"a": 2.844, "c": 10.765}, "sites": [["Mo", "2a", 0, 0, 0], ["Ir", "2a", 0, 0, 0.3333], ["Ga", "2a", 0, 0, 0.6733]], "relaxed_in": "r²SCAN", "starting_structure": "a calculated one from the Alexandria database"}, "ground_state": {"method": "r²SCAN", "program": "dft", "energy_above_hull_meV_per_atom": 85, "magnetic_order": "none"}, "notes_on_the_results": {"notes": ["The plasma frequency is 4.59 eV in the ab plane and 3.18 along c, with a root mean square of 4.17. On their own k-mesh, these sums have 0.69 states per eV and atom at the Fermi level.", "The resistivity times λ is 10.3 × 10⁻¹⁶ Ω m² in the ab plane and 23.6 along c, with a harmonic mean of 12.7."]}, "run_times": {"this_property": ["r²SCAN single point with band energies, 3 runs (3 atoms, 1,125 k-points): from 9 s (bands at 161 k-points) to 14 s (bands at 320 k-points) on 4 vCPUs (AMD EPYC), summing to 35 s.", "BoltzTraP2, band interpolation and Boltzmann transport, 2 runs (3 atoms, 4 bands): 8 s (387 irreducible k-points) and 9 s (161 irreducible k-points) on 4 vCPUs (AMD EPYC).", "Together these used 3.5 vCPU-minutes."]}}